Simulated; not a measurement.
{"formula": "In3TeSe3", "space_group": "R-3", "property": "relaxed structure and formation energy", "method": {"name": "r²SCAN+rVV10", "program": "dft", "known_error": "On layered crystals in our tests, it missed measured formation enthalpies by 0.08 eV per atom and volumes by 1.9% on average. Its competing phases and elements may have used any of our builds. Put on one zero, their energies agreed within 0.13 meV per atom in nine of ten, but about one magnetic run in fifty ended in another state."}, "notes": ["A learned potential took the relaxation's first steps, and DFT finished it. No distortion of lower symmetry was looked for, except any that an order of spins or orbitals brings, so the crystal may be unstable against one.", "The values with spin–orbit coupling rest on a further run, with no atom moved. All the others leave it out.", "The hull is built from a list of measured and predicted phases of these elements, in the same method. Most of those were relaxed by a learned potential and then loosely by DFT, which in a few left the potential's cell as it was.", "The states at the Fermi level are averaged over about 0.1 eV.", "The formation energy is relative to fcc In, trigonal Te and trigonal Se.", "Our list of phases has no other structure of this formula, so none was compared."], "values": {"formation_energy_eV_per_atom": -0.499, "energy_above_hull_meV_per_atom": 109, "cohesive_energy_eV_per_atom": 3.15, "band_gap_eV": 0.0, "states_at_fermi_level_per_eV_per_atom": 0.2, "unenhanced_sommerfeld_coefficient_mJ_per_K2_per_mol_of_atoms": 0.47, "density_g_per_cm3": 5.69, "volume_Å3_per_atom": 29.56, "magnetic_order": "none", "formation_energy_with_spin_orbit_eV_per_atom": -0.498, "band_gap_with_spin_orbit_eV": 0.0, "states_at_fermi_level_with_spin_orbit_per_eV_per_atom": 0.2, "dimensions_of_bonding": 2, "is_polar": false, "nearest_neighbours_Å": {"In–Se": 2.64, "In–Te": 3.08}, "neighbours": {"In": "3 Se (1 at 2.64 and 2 at 2.67 Å) and 2 Te at 3.08 and 3.09 Å [InSe₃Te₂ square pyramid]", "Te": "6 In (3 at 3.08 and 3 at 3.09 Å)", "Se": "3 In (1 at 2.64 and 2 at 2.67 Å)"}, "shortest_distances_of_other_pairs_Å": {"In–In": 3.93}, "lowest_mixture_of_other_formulas": [{"formula": "In2Se3", "space_group": "I4_1/amd", "share_of_atoms": 0.5, "formation_energy_eV_per_atom": -0.674, "structure_is_by_analogy": true}, {"formula": "InSe", "space_group": "R3m", "share_of_atoms": 0.257, "formation_energy_eV_per_atom": -0.654, "structure_is_from": "the Materials Project"}, {"formula": "In7Te10", "space_group": "R32", "share_of_atoms": 0.243, "formation_energy_eV_per_atom": -0.424, "structure_is_from": "the Materials Project"}], "energy_above_that_mixture_meV_per_atom": 109}, "structure": {"cell": {"a": 6.995, "c": 29.294}, "sites": [["In", "18f", 0.0003, 0.3521, 0.4285], ["Te", "6c", 0, 0, 0.1668], ["Se", "18f", 0.0008, 0.3174, 0.6149]], "relaxed_in": "r²SCAN+rVV10", "before_relaxation": {"source": "a calculated one from the Alexandria database", "space_group": "R-3", "cell": {"a": 7.1, "c": 30.639}, "sites": [["In", "18f", 0.0001, 0.3546, 0.4305], ["Te", "6c", 0, 0, 0.1667], ["Se", "18f", 0.0003, 0.3151, 0.6113]]}}, "notes_on_the_results": {"notes": ["Through its 2 Te and 3 Se, In shares edges with 5 In, and corners with 6 In (In–Se/Te–In 104 to 176°).", "The strongest bonds, judged by their lengths, form layers, and the shortest contact between those is Se–Se at 3.77 Å.", "No moments survive from a start with parallel spins.", "It has no gap, as the valence and conduction bands overlap, by at least 0.37 eV.", "With spin–orbit coupling it has no gap, as the valence and conduction bands overlap by at least 0.27 eV. Without it there is none, as they overlap by at least 0.37 eV. The two overlaps come from different k-points, so a change in them needn't all be the coupling's."]}, "run_times": {"relaxation_and_ground_state": ["The learned potential PET-MAD, first guess at the structure, which DFT may not use (14 atoms): 14 s on 4 vCPUs (Intel Xeon).", "r²SCAN+rVV10 single point, 3 runs (14 atoms): from 9 s (25 k-points, spin-polarised) to 24 s (81 k-points, spin-polarised, light settings) on 4 vCPUs, summing to 56 s.", "r²SCAN+rVV10 relaxation, 2 runs (14 atoms): 10 s (49 k-points, 7 steps) and 12 s (196 k-points, 4 steps) on 16 vCPUs (AMD EPYC).", "r²SCAN+rVV10 relaxation (14 atoms, 81 k-points, 7 steps): 2.4 min on 4 vCPUs (AMD EPYC 7R43).", "r²SCAN+rVV10 single point with band energies (14 atoms, 108 k-points, bands at 138 k-points): 14 s on 16 vCPUs (AMD EPYC).", "r²SCAN+rVV10 single point with band energies, 2 runs (14 atoms, 108 k-points): 24 s (bands at 29 k-points) and 48 s (bands at 26 k-points) on 4 vCPUs.", "r²SCAN+rVV10 single point with density of states (14 atoms, 49 k-points, 392-point k-mesh for the density of states): 31 s on 4 vCPUs (Intel Xeon 6975P-C).", "r²SCAN+rVV10+SOC single point with density of states (14 atoms, 49 k-points, 392-point k-mesh for the density of states): 23 s on 16 vCPUs (AMD EPYC 9R45).", "r²SCAN+rVV10+SOC single point with band energies (14 atoms, 49 k-points, bands at 11 k-points): 33 s on 4 vCPUs (Intel Xeon 6975P-C).", "Together these used 39 vCPU-minutes."]}}